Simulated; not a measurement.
{"material": "amorphous Ti₆₀Al₁₆Te₂₄ oxide", "family": "optical oxide films and glasses", "design": {"base": "Ti", "second": "Al", "second_percent": 16, "third": "Te", "third_percent": 24, "fourth": null, "fourth_percent": 0}, "nominal_atomic_percent": {"Al": 5.48, "O": 65.75, "Te": 8.22, "Ti": 20.55}, "method": "The learned potential PET-MAD-S 1.6 cooled 6 melts of about 101 atoms (starting temperature 2800 to 3400 K) at 62 to 75 K/ps, with its pressure corrected to DFT's, to 45% of their starting temperature, and then to 300 K in a few ps. r²SCAN+rVV10 then relaxed each glass's atoms and volume at 0 K. Springs kept the hot anions from pairing. So fast a quench leaves more disorder than a real glass has, and the composition may really crystallise or unmix. VASP then calculated the cells in r²SCAN+rVV10 at one k-point, without spin. A cell counts as relaxed if no force is over 0.15 eV/Å. A learned potential proposes how the ions follow a strain or a field, and directions in which it slides are pinned. That can leave one cell's modulus a fifth too high. The moduli are Voigt's averages, an upper bound. Neighbours are counted within 1.32 times the cation's usual distance to its three nearest anions, and their means are over the cations. The mean bond length averages each kind of bond's median. The formation energy is from the elements' crystals and molecules, whose runs had their own cutoff and k-meshes, with no correction. The electrons' responses are plain r²SCAN's. The spectrum is of independent electrons on a finer mesh, with the empty bands raised by HSE06's shift. Tauc's line is fitted where α is 30,000 to 200,000 per cm, and no gap is given where it ends well below the cells' lowest transitions. The index is at 633 nm, from ε∞ in a finite field, with that spectrum's dispersion.", "check_against_measurements": {"summary": "Against measurements on dense films and bulk glasses of oxides and oxynitrides, this method's mean error, and its root-mean-square error in a change, were: density 1% low and 5% (45 cases); Young's modulus 18% low and 21% (29 cases); index 1% high and 3% (34 cases); dielectric constant κ 3% low and 37% (76 cases); Tauc gap 13% low and 23% (31 cases, and 1 with no value). Over amorphous materials of all sorts, they were 1% high and 2% for 50 bond lengths, and 1% high and 13% for 53 coordination numbers. No formation energy or thermal conductivity was compared.", "properties": {"density": {"bar": "met", "least_change_taken_as_resolved": "12%"}, "Young's modulus": {"bar": "missed, with an error in a change of 21% (23% among films), against a bar of 11% and 64% for predicting no change", "least_change_taken_as_resolved": "26%"}, "refractive index": {"bar": "missed, with an error in a change of 4.1% among films, against a bar of 3.5% and 19% for predicting no change", "least_change_taken_as_resolved": "7%"}, "dielectric constant κ": {"bar": "missed, with an error in a change of 37% (45% among films), against a bar of 15% and 90% for predicting no change", "least_change_taken_as_resolved": "57%"}, "Tauc gap": {"bar": "missed, with an error in a change of 23%, against a bar of 9% and 39% for predicting no change", "least_change_taken_as_resolved": "26%"}, "mean bond length": {"bar": "missed, with an error in a change of 2.7% among films, against a bar of 2% and 22% for predicting no change", "least_change_taken_as_resolved": "4%"}, "mean coordination number": {"bar": "missed, with an error in a change of 13% (15% among films), against a bar of 10% and 69% for predicting no change", "least_change_taken_as_resolved": "17%"}}}, "density_g_per_cm3": {"mean": 4.195, "standard_error": 0.075, "cells": 6}, "youngs_modulus_gpa": {"mean": 87.53, "standard_error": 3.574, "cells": 6}, "refractive_index": {"mean": 2.237, "standard_error": 0.026, "cells": 4}, "static_dielectric_constant": {"mean": 24.374, "standard_error": 1.389, "cells": 4}, "tauc_gap_ev": {"mean": 3.721, "standard_error": 0.048, "cells": 4}, "mean_coordination": {"mean": 5.043, "standard_error": 0.054, "cells": 6}, "mean_bond_length_angstrom": {"mean": 1.917, "standard_error": 0.006, "cells": 6}, "formation_energy_ev_per_atom": {"mean": -2.738, "standard_error": 0.015, "cells": 6}, "reuss_lower_bound_on_youngs_modulus_gpa": 74.258, "neighbours": {"Al": {"O": {"number": 4.765, "median_distance_angstrom": 1.818}}, "O": {"Al": {"number": 0.408, "median_distance_angstrom": 1.818}, "Te": {"number": 0.484, "median_distance_angstrom": 1.93}, "Ti": {"number": 1.738, "median_distance_angstrom": 1.936}}, "Te": {"O": {"number": 3.918, "median_distance_angstrom": 1.93}}, "Ti": {"O": {"number": 5.565, "median_distance_angstrom": 1.936}}}, "spectrum": {"note": "Near and below the gap it includes the defect states that so fast a quench leaves.", "photon_energy_ev": [2.7, 3.2, 3.7, 4.2, 4.7, 5.2, 5.7, 6.2, 6.7], "epsilon_2": [0.0, 0.0, 0.022, 0.63, 2.251, 4.274, 5.421, 5.702, 5.639]}, "notes_on_the_results": {"remarks": ["HSE06's highest filled and lowest empty levels at Γ, which may be a defect's, lie 3.60, 3.89, 3.86, 3.63 eV apart in the cells. It puts the six levels on each side of the gap 1.10 eV further apart, on average, than r²SCAN does.", "Tauc's line is fitted to the cells' mean r²SCAN spectrum of independent electrons, raised by that much, where α is 30,000 to 200,000 cm⁻¹. α first reaches 10,000 cm⁻¹ at 3.90 eV and 100,000 cm⁻¹ at 4.45 eV.", "The cells' own indices are 2.188, 2.204, 2.302, 2.251, and those cells' mean density is 4.262 g/cm³."]}, "run_times": ["melt and quench on the learned potential PET-MAD-S 1.6 (with VASP's single points, to correct its pressure), 6 runs (97 to 102 atoms): 6,753 to 7,272 s each on 4 vCPUs (AMD EPYC).", "r²SCAN+rVV10 relaxation in VASP, 6 runs (97 to 102 atoms): 565 to 4,329 s each on 16 vCPUs (AMD EPYC).", "r²SCAN response to a field in VASP, 4 runs (97 to 102 atoms): 1,241 to 2,219 s each on 16 vCPUs (AMD EPYC, Intel Xeon).", "r²SCAN+rVV10 force constants in VASP, 4 runs (97 to 102 atoms): 822 to 1,097 s each on 16 vCPUs (AMD EPYC, Intel Xeon).", "r²SCAN+rVV10 elastic constants in VASP, 6 runs (97 to 102 atoms): 1,127 to 2,126 s each on 16 vCPUs (AMD EPYC).", "HSE06 levels in VASP, 4 runs (97 to 102 atoms): 201 to 285 s each on 16 vCPUs (AMD EPYC, Intel Xeon).", "r²SCAN optical spectrum in VASP, 4 runs (97 to 102 atoms): 540 to 2,304 s each on 16 vCPUs (AMD EPYC, Intel Xeon)."]}